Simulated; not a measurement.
{"formula": "Ta4CS5", "space_group": "C2/m", "property": "electric field gradients and quadrupole couplings", "method": {"name": "r²SCAN", "program": "dft", "known_error": "In our tests on 74 crystals, 83 quadrupole couplings of various elements lay typically 10% from the measured ones, and within 25% four times in five, though small ones can be far off."}, "notes": ["The gradients are for atoms at rest. Vzz is the tensor's principal value of largest size. A coupling is the size of eQVzz/h, for the isotope's tabulated quadrupole moment Q (Stone, IAEA, INDC(NDS)-0833, 2021). A site's number counts its element's sites in the structure's order.", "Spin–orbit coupling is left out, which can move the gradients at and beside Ta. In our tests it moved some heavy elements' by next to nothing, and Bi's in Bi₂Se₃ by over half."], "caution": "Some of these results are doubtful; see the notes after them.", "structure": {"cell": {"a": 15.254, "b": 3.363, "c": 6.912, "beta": 103.43}, "sites": [["Ta", "4i", 0.1416, 0, 0.0751], ["Ta", "4i", 0.4987, 0, 0.2106], ["C", "2a", 0, 0, 0], ["S", "2c", 0, 0, 0.5], ["S", "4i", 0.3287, 0, 0.1658], ["S", "4i", 0.338, 0, 0.6609]], "relaxed_in": "r²SCAN", "starting_structure": "a calculated one from the Alexandria database"}, "values": {"sites": {"Ta1": {"Vzz_1e21_V_per_m2": -10.6, "asymmetry": 0.92, "isotope": "181Ta", "quadrupole_coupling_size_MHz": 811, "highest_NQR_line_MHz": 158}, "Ta2": {"Vzz_1e21_V_per_m2": -7.32, "asymmetry": 0.27, "isotope": "181Ta", "quadrupole_coupling_size_MHz": 561, "highest_NQR_line_MHz": 119}, "C": {"Vzz_1e21_V_per_m2": -0.95, "asymmetry": 0.6}, "S1": {"Vzz_1e21_V_per_m2": -11.5, "asymmetry": 0.37, "Vzz_axis": "at 90° to its shortest bond (to Ta)", "isotope": "33S", "quadrupole_coupling_size_MHz": 19.2, "highest_NQR_line_MHz": 9.82}, "S2": {"Vzz_1e21_V_per_m2": 2.96, "asymmetry": 0.41, "Vzz_axis": "towards a neighbouring Ta", "isotope": "33S", "quadrupole_coupling_size_MHz": 4.96, "highest_NQR_line_MHz": 2.55}, "S3": {"Vzz_1e21_V_per_m2": -1.41, "asymmetry": 0.93, "Vzz_axis": "at 66° to its shortest bond (to Ta)", "isotope": "33S", "quadrupole_coupling_size_MHz": 2.36, "highest_NQR_line_MHz": 1.34}}}, "ground_state": {"method": "r²SCAN", "program": "dft", "energy_above_hull_meV_per_atom": 45, "magnetic_order": "none"}, "notes_on_the_results": {"notes": ["By Löwdin's projections, S1's p orbital along the axis of Vzz holds 1.75 electrons, and the two across it 1.50 each on average; S2's p orbital along the axis of Vzz holds 1.50 electrons, and the two across it 1.53 each on average; S3's p orbital along the axis of Vzz holds 1.52 electrons, and the two across it 1.46 each on average. These counts move charge from anions to cations, so they compare only between sites with like neighbours, and to about 0.03 electron. In our tests such counts followed large changes of a gradient, but not always those of about 10%.", "At Ta1, Ta2 and C, a coarser mesh of k-points may change the gradient by up to a quarter, or by 0.04 × 10²¹ V/m² where it is small.", "Where the asymmetry is near 1, Vzz's sign and axis say little."]}, "run_times": {"this_property": ["r²SCAN single point with electric field gradients, 2 runs (10 atoms): 18 s (1,323 k-points) and 24 s (2,304 k-points) on 16 vCPUs (AMD EPYC).", "r²SCAN single point (10 atoms, 525 k-points): 10 s on 16 vCPUs (AMD EPYC).", "Together these used 14 vCPU-minutes."]}}